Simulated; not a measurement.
{"formula": "BSeF", "space_group": "R3m", "property": "lattice thermal conductivity", "of": {"temperature_K": 600}, "method": {"name": "the phonons' Boltzmann equation with three-phonon, four-phonon and isotope scattering, and wave-like tunnelling between branches, on forces from r²SCAN+rVV10", "program": "The DFT code, and phono3py 4.13, with our own scripts for the force constants, the four-phonon rates and the isotopes' scattering", "known_error": "In our test of r²SCAN+rVV10 near 300 K on 14 crystals of layers or chains, and none of molecules, it was typically a factor of 1.4 from the measured value, and mostly too high. Our first tests had four-phonon rates from the quartic constants alone. With this record's method, on r²SCAN's or r²SCAN+rVV10's forces from the DFT code, 68 crystals' conductivities near 300 K lay a median of 12% above their measured values, and missed them by a factor of 1.3 on average. Most of those have no molecular ion."}, "notes": ["The crystal is taken as perfectly ordered, and any mixing of its elements on one kind of site, as in a solid solution, would usually lower the conductivity, and greatly if their masses differ widely.", "The conductivity is a mean over directions, for the perfect lattice as it is at 0 K, whether or not that survives to this temperature.", "The force constants were fitted to the forces in 128 randomly displaced supercells, with Born charges found by perturbation theory with r²SCAN.", "Across weak bonds the value is the least sure: in three layered crystals, other random supercells moved it by 11 to 24%, and the ratio of the best direction to the worst by up to 37%.", "The strongest bonds set the cubic forces' share, which says little of a loosely held atom.", "The carriers' medians are weighted by the heat that each mode carries, and that of the free path needn't be the product of the other two. These medians follow whichever modes still carry the heat, so more scattering can raise them.", "The carriers' speed along a direction is only its part that way, and the figures that name no direction are of the mean.", "Branches are counted from the lowest at each wavevector.", "The phonons' mesh has 5,415 wavevectors, and a listed mode's share of the heat is that of all its equivalent wavevectors together. The modes nearest Γ also stand for the longer waves that the mesh misses, so their shares, and those of the lowest frequencies, depend on the mesh. The four-phonon rates are sampled at random, so the lifetime and share of a mode that is scattered mostly that way can be far off.", "Tunnelling between branches is in the conductivity, and is left out of the shares of the heat and of the medians.", "The grains' walls are taken to scatter every phonon. The values by axis within one grain include tunnelling.", "Wavevectors q are in the reciprocal axes of the conventional cell.", "The remaining notes are on the crystal's structure and ground state.", "The gap in r²SCAN+rVV10 is typically 20 to 30% too narrow, by our tests."], "caution": "Some of these results are doubtful; see the notes after them.", "values": {"conductivity_W_per_m_K": 6.7, "conductivity_by_axis_W_per_m_K": {"a": 9.3, "b": 9.3, "c": 1.5}, "isotopically_pure_conductivity_W_per_m_K": 6.8, "conductivity_in_100_nm_grains_W_per_m_K": 4.9, "conductivity_by_axis_within_one_100_nm_grain_W_per_m_K": {"a": 6.8, "b": 6.8, "c": 1.0}, "frequency_below_which_heat_is_carried_in_100_nm_grains_cm-1": {"50%": 89, "90%": 183}, "percent_of_heat_by_the_lowest_three_branches_in_100_nm_grains": 90, "lattice_thermal_diffusivity_mm2_per_s": 2.8, "isochoric_heat_capacity_MJ_per_m3_K": 2.35, "heat_carriers": {"median_free_path_nm": null, "median_speed_km_per_s": 3.6, "median_lifetime_ps": null, "percent_of_heat_capacity_that_carries_half_the_heat": null}, "heat_carriers_along_the_best_direction": {"median_speed_km_per_s": 3.0, "median_lifetime_ps": null, "percent_of_heat_capacity_that_carries_half_the_heat": null}, "heat_carriers_along_the_worst_direction": {"median_speed_km_per_s": 2.1, "median_lifetime_ps": null, "percent_of_heat_capacity_that_carries_half_the_heat": null}, "frequency_below_which_heat_is_carried_cm-1": {"50%": 71, "90%": 161}, "percent_of_heat_by_frequency_cm-1": {"0 to 50": 37, "50 to 75": 17, "75 to 100": 12, "100 to 125": 12, "125 to 150": 10, "150 to 175": 4, "175 to 200": 1, "200 to 225": 1, "225 to 250": 3, "over 250": 3}, "percent_of_heat_by_branch": {"1": 11, "2": 42, "3": 40, "4": 2, "5": 2, "6": 1, "7 to 9": 2}, "modes_that_carry_the_most_heat": [{"branch": 3, "at": "q = (1/19, 0, 0)", "equivalent_wavevectors": 6, "frequency_cm-1": 41, "speed_km_per_s": 6.4, "lifetime_ps": null, "percent_of_heat": null}, {"branch": 3, "at": "q = (1/19, 0, 1/5)", "equivalent_wavevectors": 6, "frequency_cm-1": 41, "speed_km_per_s": 6.3, "lifetime_ps": null, "percent_of_heat": null}, {"branch": 2, "at": "q = (1/19, 0, 0)", "equivalent_wavevectors": 6, "frequency_cm-1": 25, "speed_km_per_s": 4.0, "lifetime_ps": null, "percent_of_heat": null}, {"branch": 2, "at": "q = (0, 1/19, 1/5)", "equivalent_wavevectors": 6, "frequency_cm-1": 25, "speed_km_per_s": 3.8, "lifetime_ps": null, "percent_of_heat": null}, {"branch": 3, "at": "q = (0, 1/19, 1/5)", "equivalent_wavevectors": 6, "frequency_cm-1": 42, "speed_km_per_s": 6.3, "lifetime_ps": null, "percent_of_heat": null}, {"branch": 2, "at": "q = (1/19, 0, 1/5)", "equivalent_wavevectors": 6, "frequency_cm-1": 27, "speed_km_per_s": 3.9, "lifetime_ps": null, "percent_of_heat": null}, {"branch": 3, "at": "q = (1/19, 0, 2/5)", "equivalent_wavevectors": 6, "frequency_cm-1": 42, "speed_km_per_s": 5.8, "lifetime_ps": null, "percent_of_heat": null}, {"branch": 2, "at": "q = (1/19, 1/19, 1/5)", "equivalent_wavevectors": 12, "frequency_cm-1": 45, "speed_km_per_s": 4.1, "lifetime_ps": null, "percent_of_heat": null}], "heat_capacity_weighted_anharmonic_linewidth_percent_of_frequency": 3.3, "cubic_forces_at_classical_thermal_displacements_percent_of_harmonic": 21, "four_phonon_percent_of_heat_carrying_phonons_scattering": 36, "tunnelling_percent_of_conductivity": 2}, "structure": {"cell": {"a": 3.276, "c": 15.352}, "sites": [["B", "3a", 0, 0, 0], ["Se", "3a", 0, 0, 0.3932], ["F", "3a", 0, 0, 0.9127]], "relaxed_in": "r²SCAN+rVV10", "starting_structure": "a calculated one from the Alexandria database"}, "ground_state": {"method": "r²SCAN+rVV10", "program": "dft", "energy_above_hull_meV_per_atom": 30, "magnetic_order": "none"}, "notes_on_the_results": {"notes": ["The isotopes' scattering is by Tamura's formula, with each atom's density of modes from our own sum over 111,111 wavevectors, in place of phono3py's widths.", "The four-phonon rates are our own sum of the golden rule. Beside the quartic constants, their amplitude has the cubic ones in second order, which cancel much of the quartic term where stiff bonds swing.", "Resonances, which the three-phonon rates already count, are subtracted from the four-phonon ones, and a rate that then falls below zero is set to zero. Setting those rates to zero raises the mean linewidth by at least 67%.", "In a piezoelectric crystal single modes' lifetimes are sensitive to the dynamical quadrupoles, which are left out. So the listed modes have no lifetimes or shares of the heat, and only the speed is given for the carriers.", "The conductivity would be 90% higher without four-phonon scattering, and 7% lower in the relaxation-time approximation. The rise without four-phonon scattering is more than those collisions' share suggests, partly since it rests on modes with little other scattering, which are sampled coarsely.", "Our own correction for the longest sound waves, which phono3py's mesh samples poorly, gives 8% of the conductivity.", "By the fitted force constants, the lowest optical mode at Γ is 212 cm⁻¹, moving the atoms mostly perpendicular to c, with 80% of its kinetic energy on F and 20% on Se; and the lowest mode of the waves that double the cell, at q = (0, 0, 3/2), is 28 cm⁻¹, moving the atoms mostly perpendicular to c, with 74% of its kinetic energy on Se, 16% on F and 10% on B. Under 40 cm⁻¹ the fit can be off by tens of cm⁻¹, and can hide a weak instability. A mode can be low because its atoms are heavy, so these shares needn't show which atom is held most loosely.", "A separate calculation of its harmonic spectrum, by frozen waves, found no imaginary mode at its own wavevectors."]}, "run_times": {"this_property": ["Drawing of randomly displaced supercells: 1 s on 4 vCPUs (AMD EPYC).", "r²SCAN+rVV10 single point, 130 runs: from 7 s (18 atoms, 2×2×2 k-mesh) to 18 s (30 atoms, 12 k-points) on 4 vCPUs (AMD EPYC), summing to 23 min.", "r²SCAN+rVV10 single point, 2 runs (30 atoms, 18 k-points): 8 to 12 s each on 16 vCPUs (AMD EPYC).", "r²SCAN DFPT permittivity and Born charges with their ground state (3 atoms, 196 k-points, further k-points of its own for the field's response): 15 s on 4 vCPUs (AMD EPYC).", "phono3py and our own script, phonon Boltzmann transport with three-phonon scattering and randomly sampled four-phonon processes, after a fit of force constants to given forces (3 atoms, 5,415 three-phonon q-points): 9.0 min on 16 vCPUs (AMD EPYC).", "Together these used 4.0 vCPU-hours."]}}